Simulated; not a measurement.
{"formula": "C10H18Cl2CoN6", "space_group": "P-1", "property": "relaxed structure and formation energy", "method": {"name": "r²SCAN+rVV10", "program": "dft", "known_error": "On molecular and organic crystals with hydrogen in our tests, none with a Hubbard U, it put 14 formation energies 0.1 eV per atom below their measured enthalpies, and made volumes 5% too small, on average. Its competing phases and elements may have used any of our builds. Put on one zero, their energies agreed within 0.13 meV per atom in nine of ten, but about one magnetic run in fifty ended in another state."}, "notes": ["DFT took every step of the relaxation. No distortion of lower symmetry was looked for, except any that an order of spins or orbitals brings, so the crystal may be unstable against one.", "The hull is built from a list of measured and predicted phases of these elements, in the same method. Most of those were relaxed by a learned potential and then loosely by DFT, which in a few left the potential's cell as it was.", "In our tests the cohesive energies of 22 transition metals missed by 0.4 eV per atom on average, and a compound carries its elements' errors in proportion.", "The formation energy leaves out zero-point energy, which matters with so much hydrogen, and in our tests those of compounds rich in N–H bonds lay 0.06 to 0.19 eV per atom below their measured enthalpies.", "The cohesive energy is relative to free atoms, and not to free molecules.", "An organic compound can lie far above the hull and still keep, since its bonds change only over high barriers.", "The groups are judged by their atoms' distances, and leave out bonds to metals.", "A label such as C1 counts that element's sites, in the structure's order.", "The formation energy is relative to ferromagnetic fcc Co (lower in r²SCAN+rVV10 than its usual form), graphite, N₂ molecules, H₂ molecules and Cl₂ molecules.", "Our list of phases has no other structure of this formula, so none was compared.", "Without a U, the gap in r²SCAN+rVV10 of a compound with moments on an open d shell can be several times too narrow.", "r²SCAN+rVV10 can choose the wrong magnetic order, or give one to a crystal that really has none."], "values": {"formation_energy_eV_per_atom": -0.207, "energy_above_hull_meV_per_atom": 156, "cohesive_energy_eV_per_atom": 4.41, "band_gap_eV": 1.99, "gap_is_direct": true, "least_direct_gap_eV": 1.99, "density_g_per_cm3": 1.63, "volume_Å3_per_atom": 9.71, "magnetic_order": "antiferromagnetic", "kind_of_order_is_decided_in_this_method": true, "net_moment_μB_per_formula_unit": 0.0, "covalent_groups_of_non_metals_per_formula_unit": {"C5H9N3": 2}, "dimensions_of_bonding": 0, "is_polar": false, "nearest_neighbours_Å": {"N–H": 1.02, "C–H": 1.09, "C–N": 1.34, "C–C": 1.39, "Co–N": 1.97, "Co–Cl": 2.23}, "neighbours": {"Co": "2 N at 1.97 and 1.98 Å (118° apart) and 2 Cl at 2.23 and 2.28 Å [CoN₂Cl₂ tetrahedron, angles 103 to 118°]", "C1, C3, C5, C6 and C7": "1 N at 1.34 to 1.41 Å and 2 C at 1.39 to 1.49 Å", "C2, C4, C9 and C10": "3 H at 1.09 to 1.10 Å and 1 C at 1.48 to 1.49 Å", "C8": "2 C at 1.39 and 1.40 Å and 1 N at 1.40 Å", "N1 and N6": "2 H at 1.02 Å (106 to 109° apart) and 1 C at 1.40 to 1.41 Å", "N2 and N3": "1 C at 1.34 to 1.35 Å, 1 N at 1.35 Å (C–N–N 106 to 107°) and 1 Co at 1.97 to 1.98 Å", "N4 and N5": "1 H at 1.04 to 1.05 Å, 1 C at 1.35 Å and 1 N at 1.35 Å (C–N–N 112°)", "H1, H5, H6, H7, H8, H9, H10, H12, H14, H16, H17 and H18": "1 C at 1.09 to 1.10 Å", "H2, H13 and H15": "1 N at 1.02 Å, facing 1 Cl at 2.55 to 2.65 Å (N–H···Cl 130 to 145°)", "H3": "1 N at 1.02 Å, facing 1 Cl at 2.38 Å (N–H···Cl 160°)", "H4": "1 N at 1.04 Å, facing 1 N at 1.80 Å (N–H···N 174°)", "H11": "1 N at 1.05 Å, facing 1 N at 1.74 Å (N–H···N 178°)", "Cl1 and Cl2": "1 Co at 2.23 to 2.28 Å"}, "lowest_mixture_of_other_formulas": [{"formula": "NH3", "space_group": "P2_13", "share_of_atoms": 0.324, "formation_energy_eV_per_atom": -0.365, "structure_is_from": "the Materials Project"}, {"formula": "NH4Cl", "space_group": "P-43m", "share_of_atoms": 0.324, "formation_energy_eV_per_atom": -0.706, "structure_is_from": "the Materials Project"}, {"formula": "C", "share_of_atoms": 0.257}, {"formula": "C3H6N6", "space_group": "P2_1/c", "share_of_atoms": 0.068, "formation_energy_eV_per_atom": -0.23}, {"formula": "Co", "share_of_atoms": 0.027}], "energy_above_that_mixture_meV_per_atom": 156}, "structure": {"cell": {"a": 9.063, "b": 8.938, "c": 9.884, "alpha": 93.9, "beta": 105.96, "gamma": 108.68}, "sites": [["Co", "2i", 0.1436, 0.2677, 0.3418], ["C", "2i", 0.0436, 0.9367, 0.1595], ["C", "2i", 0.1197, 0.7739, 0.4507], ["C", "2i", 0.1281, 0.8415, 0.1237], ["C", "2i", 0.1359, 0.1067, 0.8694], ["C", "2i", 0.1614, 0.7201, 0.5903], ["C", "2i", 0.2794, 0.6322, 0.7821], ["C", "2i", 0.2941, 0.9349, 0.1761], ["C", "2i", 0.2915, 0.6681, 0.6501], ["C", "2i", 0.3843, 0.5723, 0.891], ["C", "2i", 0.4419, 0.9003, 0.1695], ["N", "2i", 0.0611, 0.6819, 0.0503], ["N", "2i", 0.0733, 0.7146, 0.6812], ["N", "2i", 0.1527, 0.0804, 0.2309], ["N", "2i", 0.1462, 0.6598, 0.7957], ["N", "2i", 0.3031, 0.0767, 0.2401], ["N", "2i", 0.4197, 0.6649, 0.5974], ["H", "2i", 0.023, 0.6772, 0.3688], ["H", "2i", 0.0634, 0.3575, 0.9852], ["H", "2i", 0.0981, 0.6073, 0.1145], ["H", "2i", 0.1094, 0.6605, 0.8869], ["H", "2i", 0.1662, 0, 0.8511], ["H", "2i", 0.2274, 0.8125, 0.4148], ["H", "2i", 0.1792, 0.1873, 0.7988], ["H", "2i", 0.0768, 0.8742, 0.4581], ["H", "2i", 0.2026, 0.166, 0.9801], ["H", "2i", 0.3414, 0.5546, 0.9836], ["H", "2i", 0.4079, 0.1731, 0.3035], ["H", "2i", 0.3867, 0.4588, 0.8446], ["H", "2i", 0.3904, 0.6615, 0.4901], ["H", "2i", 0.452, 0.7976, 0.2203], ["H", "2i", 0.4491, 0.5658, 0.617], ["H", "2i", 0.437, 0.8725, 0.0584], ["H", "2i", 0.4466, -0.0032, 0.7767], ["H", "2i", 0.5113, 0.656, 0.928], ["Cl", "2i", 0.2699, 0.4788, 0.2468], ["Cl", "2i", 0.2783, 0.261, 0.5653]], "relaxed_in": "r²SCAN+rVV10", "before_relaxation": {"source": "a measured one from the Crystallography Open Database", "space_group": "P-1", "cell": {"a": 9.182, "b": 9.191, "c": 10.085, "alpha": 94.81, "beta": 106.11, "gamma": 107.81}, "sites": [["Co", "2i", 0.1399, 0.2659, 0.3412], ["C", "2i", 0.0439, 0.936, 0.1643], ["C", "2i", 0.129, 0.7806, 0.4618], ["C", "2i", 0.1296, 0.8427, 0.1302], ["C", "2i", 0.1339, 0.1063, 0.8676], ["C", "2i", 0.1694, 0.7278, 0.598], ["C", "2i", 0.2838, 0.6407, 0.7824], ["C", "2i", 0.2914, 0.9325, 0.1862], ["C", "2i", 0.2967, 0.6765, 0.6557], ["C", "2i", 0.3851, 0.5783, 0.8884], ["C", "2i", 0.4396, 0.8988, 0.1862], ["N", "2i", 0.0675, 0.6883, 0.0543], ["N", "2i", 0.0806, 0.7228, 0.6851], ["N", "2i", 0.1483, 0.0752, 0.2356], ["N", "2i", 0.1537, 0.6685, 0.7974], ["N", "2i", 0.2974, 0.07, 0.2484], ["N", "2i", 0.4218, 0.6729, 0.6011], ["H", "2i", 0.0146, 0.7584, 0.4259], ["H", "2i", 0.0407, 0.3473, 0.9675], ["H", "2i", 0.1066, 0.6277, 0.1093], ["H", "2i", 0.1207, 0.6541, 0.8687], ["H", "2i", 0.1603, 0.0134, 0.8594], ["H", "2i", 0.1621, 0.727, 0.3961], ["H", "2i", 0.1681, 0.1683, 0.8025], ["H", "2i", 0.1841, 0.8905, 0.4751], ["H", "2i", 0.1879, 0.1646, 0.9615], ["H", "2i", 0.339, 0.558, 0.9624], ["H", "2i", 0.3856, 0.146, 0.2915], ["H", "2i", 0.3894, 0.4836, 0.8445], ["H", "2i", 0.3924, 0.6782, 0.5093], ["H", "2i", 0.4313, 0.7983, 0.21], ["H", "2i", 0.4413, 0.5835, 0.6104], ["H", "2i", 0.4514, 0.8999, 0.0946], ["H", "2i", 0.468, 0.0235, 0.7461], ["H", "2i", 0.4923, 0.6532, 0.9267], ["Cl", "2i", 0.2591, 0.4656, 0.2435], ["Cl", "2i", 0.28, 0.2723, 0.5632]]}}, "measured": ["The calculation began from the structure of COD 2219156 (Cai et al., Acta Crystallographica E, 2008, doi:10.1107/S1600536808020461)."], "notes_on_the_results": {"notes": ["The lowest orders that were compared lie within 1 meV per magnetic atom of each other, so in this method the crystal would order only below about 10 K, if at all, unless other pairs of spins couple more strongly.", "Its volume ends 6% smaller than in the measured structure from which it began. The calculation leaves out thermal and zero-point expansion.", "The strongest bonds, judged by their lengths, form separate CoC₁₀N₆H₁₈Cl₂ groups, and the shortest contact between those is N–H at 1.74 Å. Between atoms other than H it is N–N at 2.79 Å.", "The band gap is direct, at the zone-boundary point k = (0, 0.5, 0). The conduction bands are as low at the zone-boundary point k = (−0.5, 0.5, 0.5), to within 0.01 eV. Here k is in the reciprocal axes of the conventional cell."]}, "run_times": {"relaxation_and_ground_state": ["The learned potential PET-OMat, first guess at the structure, which DFT may not use (74 atoms): 24 s on 4 vCPUs (Intel Xeon).", "r²SCAN+rVV10 single point, 48 runs: from 8 s (74 atoms, 12 k-points, light settings) to 62 s (148 atoms, 6 k-points, spin-polarised, light settings) on 16 vCPUs, summing to 16 min.", "r²SCAN+rVV10 relaxation, 8 runs (74 atoms, spin-polarised): from 28 s (18 k-points, 2 steps) to 7.0 min (18 k-points, 22 steps) on 16 vCPUs, summing to 16 min.", "r²SCAN+rVV10 single point with band energies, 2 runs (74 atoms, 60 k-points, spin-polarised): 2.0 min (bands at 62 k-points) and 3.2 min (bands at 78 k-points) on 16 vCPUs (AMD EPYC).", "Together these used 10 vCPU-hours."]}}